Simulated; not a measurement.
{"formula": "ZnMoO4", "space_group": "P-1", "property": "the electronic and static permittivities, Born charges and optical vibrations at Γ", "method": {"name": "the dielectric response, starting from the crystal as relaxed in r²SCAN0", "program": "our DFT code", "run_in": "r²SCAN0", "as_run": ["Our DFT code calculated the response to a field and the vibrations at Γ by perturbation theory in r²SCAN0, for the relaxed crystal. The force constants come from a coarser k-mesh than usual, and are corrected by the change that r²SCAN shows between the two."], "by_quantity": ["birefringence: r²SCAN0, of the electrons alone, at long wavelengths; in size", "refractive index: r²SCAN0, of the electrons alone, at long wavelengths"], "in_general": "Perturbation theory gives the electronic permittivity and, except in most magnets, the Born charges. Where it can't take the ground state's functional, another stands in. Harmonic vibrations give the ions' part. Against measurements, r²SCAN's electronic permittivity was typically 5% off (HSE06's 2%), at worst 31% high or 66% low, and the top frequency 3%. Across 120 crystals, r²SCAN's static permittivity was typically 4% off below 20, and 21% above. Our DFT code gives the electrons' response and force constants. A repeat uses VASP. Our own scripts take slopes where runs give only forces or Berry phases, impose symmetry and sum rules, find the modes, and apply Gonze and Lee's formulas."}, "notes": ["Our DFT code calculated the response to a field and the vibrations at Γ by perturbation theory in r²SCAN0, for the relaxed crystal. The force constants come from a coarser k-mesh than usual, and are corrected by the change that r²SCAN shows between the two."], "values": {"electronic_permittivity": 3.2, "static_permittivity": 8.2, "refractive_index": 1.789, "birefringence": 0.046, "lowest_optical_vibration_at_Γ_in_cm⁻¹": 55, "highest_vibration_at_Γ_without_the_longitudinal_shift_in_cm⁻¹": 1051, "highest_vibration_at_Γ_with_the_longitudinal_shift_in_cm⁻¹": 1059}, "structure": {"cell": {"a": 6.924, "b": 8.31, "c": 9.662, "alpha": 96.61, "beta": 106.99, "gamma": 101.77}, "sites": [["Zn", "2i", 0.0325, 0.1144, 0.2875], ["Zn", "2i", 0.2529, 0.6948, 0.9096], ["Zn", "2i", 0.4664, 0.3051, 0.5119], ["Mo", "2i", 0.0223, 0.2959, 0.6244], ["Mo", "2i", 0.3008, 0.3966, 0.1606], ["Mo", "2i", 0.4944, 0.0111, 0.2433], ["O", "2i", 0.0209, 0.1236, 0.7125], ["O", "2i", 0.05, 0.2692, 0.1435], ["O", "2i", 0.1424, 0.2712, 0.4846], ["O", "2i", 0.1508, 0.4788, 0.7517], ["O", "2i", 0.233, 0.7008, 0.4615], ["O", "2i", 0.2567, 0.5597, 0.0725], ["O", "2i", 0.2654, 0.8686, 0.7631], ["O", "2i", 0.3409, 0.9043, 0.0718], ["O", "2i", 0.3517, 0.1375, 0.317], ["O", "2i", 0.4411, 0.289, 0.079], ["O", "2i", 0.4449, 0.4778, 0.3491], ["O", "2i", 0.4511, 0.1325, 0.646]], "relaxed_in": "r²SCAN0", "starting_structure": "a measured one from the Crystallography Open Database"}, "notes_on_the_results": {"notes": ["Electronic permittivity ε∞, with the ions held: principal values of 3.11, 3.22 and 3.27, with a mean of 3.20. Well below the gap and above the vibrations, the mean gives a refractive index of 1.789, and the birefringence is 0.046.", "Born charges in e, as means over directions, with their range over an element's sites: Zn +2.61 to +3.08, Mo +4.09 to +4.46, O −2.06 to −1.56.", "Static permittivity, with the ions free and the cell held: principal values of 7.21, 8.46 and 8.90, with a mean of 8.19. Of the 4.99 that the ions add to the mean, 0.73 comes from the vibration at 162 cm⁻¹ (kinetic energy 49% Zn and 41% O), 0.48 from that at 191 cm⁻¹ (58% O and 35% Zn) and 0.40 from that at 163 cm⁻¹ (50% Zn and 41% O). The lowest vibration that adds 0.1 or more is at 134 cm⁻¹ (47% Zn, 36% O and 17% Mo), and adds 0.22. The polar vibrations' mean frequency, weighted by what each adds and taken over inverse squares, is 197 cm⁻¹. That leaves out those under 103 cm⁻¹, which together add only 0.10.", "Optical vibrations at Γ, without the longitudinal shift, run from 55 to 1051 cm⁻¹, and number 105. The lowest one's kinetic energy is 40% Mo, 37% O and 23% Zn, and the highest one's 90% O and 10% Mo. With the field that a long polar wave brings, the highest frequency in any direction is 1059 cm⁻¹."]}, "run_times": {"this_calculation": ["Our DFT code, r²SCAN0 DFPT Γ-point phonons with their ground state (36 atoms, 12 k-points): 2.9 h on 32 vCPUs (AMD EPYC).", "Our DFT code, r²SCAN DFPT Γ-point phonons with their ground state, 2 runs (36 atoms): 96 s (24 k-points) and 1.8 min (12 k-points) on 16 vCPUs (AMD EPYC).", "Our DFT code, r²SCAN0 single point (36 atoms, 8 k-points): 31 s on 16 vCPUs (AMD EPYC).", "Our DFT code, r²SCAN0 DFPT permittivity and Born charges with their ground state (36 atoms, 8 k-points): 8.2 min on 32 vCPUs (AMD EPYC).", "Together these used 97 vCPU-hours."]}}